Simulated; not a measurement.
{"formula": "UIrSn", "space_group": "P-62m", "property": "altermagnetism and spin splitting", "method": {"name": "r²SCAN", "program": "dft", "known_error": "Its classing of a given order agreed with a second analysis for all 137 antiferromagnets in our tests, so it is as sure as the calculated order and structure."}, "notes": ["The values leave out spin–orbit coupling.", "The remaining notes are on the crystal's structure and ground state.", "A partly filled 5f shell has several states in r²SCAN, and a calculation can end in one that is up to 0.1 eV per atom above the lowest, with another gap and another ranking of the magnetic orders. In our tests, r²SCAN's volumes for metals with moments on uranium ran from 4% too small to 7% too large.", "The moments on uranium are the spins alone, without the orbital moment, which opposes the spin and is usually as large or larger. The real moments on uranium, and their order, may be quite different, and in many such metals they vanish.", "DFT can miss strong correlation in the 5f bands of uranium, so the real states at the Fermi level may be quite different.", "r²SCAN can give a metal moments that are too large, or that the real one lacks, and can choose the wrong order."], "caution": "The crystal's structure or ground state is in some doubt; see the notes after the results.", "structure": {"cell": {"a": 7.409, "c": 4.064}, "sites": [["U", "3f", 0.412, 0, 0], ["Ir", "1a", 0, 0, 0], ["Ir", "2d", "1/3", "2/3", 0.5], ["Sn", "3g", 0.7474, 0, 0.5]], "relaxed_in": "r²SCAN", "starting_structure": "a calculated one from the Materials Project"}, "values": {"is_altermagnet": false, "largest_spin_moment_within_a_sphere_μB": 2.26}, "ground_state": {"method": "r²SCAN", "program": "dft", "energy_above_hull_meV_per_atom": 0, "magnetic_order": "antiferromagnetic", "kind_of_order_is_decided_in_this_method": false}, "notes_on_the_results": {"notes": ["In the calculated order, spins are opposed in 2/3 of the U–U pairs at 3.87 Å and in all at 4.06 Å. The real crystal's pattern can be another.", "It isn't an altermagnet, since a translation takes one spin's atoms to the other's, which makes the two spins' bands the same at every k-point. None of the orders that were searched is one.", "The remaining notes are on the crystal's structure and ground state.", "Learned potentials relaxed some other structures of this formula and put them higher, and DFT didn't calculate them, so one may still be lower.", "The magnetic order is undecided, since the lowest states are too close to rank with confidence.", "In its magnetic order, a distortion strains the crystal by up to 0.4% and shifts atoms by up to 0.03 Å, which is averaged out in the structure that is given."]}}